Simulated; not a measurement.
{"formula": "Ba6Os2ON6", "space_group": "R-3", "property": "surface energy and work function", "of": {"face": "(0 1 -1 2)", "terminations": ["half a plane of Ba, with O at 0.41 Å beneath it as cut", "half a plane of Ba, with 2 N at 1.09 Å beneath it as cut"]}, "method": {"name": "r²SCAN on a slab", "program": "dft", "known_error": "In our r²SCAN tests on four faces of Fe and Ni, work functions were 0.25 to 1.0 eV too low, and Fe's mean surface energy matched measurement; other magnets' are untested."}, "notes": ["The slab was started in the crystal's magnetic order, and no other was tried at the face.", "The surface stress is rough: in our test on one face of a metal, it went from 0.8 to 1.9 N/m with the mesh and the thickness.", "The moments are sizes, for each element's outermost atoms, however deep those lie. Each is within a sphere whose radius is about 0.4 of its atom's shortest bond, so a change in that bond at the face changes the value by that alone.", "The cut leaves half of one plane on each side, and a face that ends in a whole plane can have very different values.", "The cut breaks 15.0 Ba–N (2.82 to 3.07 Å) and 3.3 Ba–O (2.69 to 2.74 Å) bonds per nm², for the two new faces together.", "The slab's two sides differ, so its energy and stress are their means, and any pair of numbers is in the order of the terminations.", "The slab is bare and stoichiometric. A learned potential (PET-OMat) chose its cut and starting positions, from which r²SCAN relaxed it, with its middle held. A reconstruction may have been missed, and no other thickness was tried.", "The values leave out spin–orbit coupling.", "The remaining notes are on the crystal's structure and ground state.", "The magnetic orders were compared without spin–orbit coupling, which is strong on Os, and can change which is lowest.", "r²SCAN can give a metal moments that are too large, or that the real one lacks, and can choose the wrong order."], "caution": "The crystal's structure or ground state is in some doubt; see the notes after the results.", "values": {"mean_surface_energy_J_per_m2": 0.65, "work_function_eV": [2.47, 2.01], "mean_tensile_surface_stress_averaged_over_directions_N_per_m": -0.1, "outer_atoms_move_out_from_slab_middle_A": [{"Ba": -0.09}, {"Ba": {"least": -0.43, "greatest": -0.28}}], "moment_within_spheres_of_topmost_atoms_μB": [{"Os": 0.4}, {"Os": 0.2}], "their_moment_within_spheres_in_the_crystal_μB": [{"Os": 0.37}, {"Os": 0.37}]}, "structure": {"cell": {"a": 8.087, "c": 17.32}, "sites": [["Ba", "18f", 0.0146, 0.4317, 0.7482], ["Os", "6c", 0, 0, 0.2492], ["O", "3a", 0, 0, 0], ["N", "18f", 0.0061, 0.2277, 0.2486]], "relaxed_in": "r²SCAN", "starting_structure": "a calculated one from the Materials Project", "slab": {"atoms": 60, "thickness_A": 10.9, "surface_cell": {"a": 8.09, "b": 14.83, "gamma": 89.7}}}, "ground_state": {"method": "r²SCAN", "program": "dft", "energy_above_hull_meV_per_atom": 0, "magnetic_order": "ferromagnetic", "kind_of_order_is_decided_in_this_method": false}, "notes_on_the_results": {"notes": ["Another cut of this face gives 0.69 J/m², as the mean of its two sides.", "Another cut of this face gives 0.72 J/m².", "The remaining notes are on the crystal's structure and ground state.", "The magnetic order is undecided, since the lowest states are too close to rank with confidence.", "A distortion to a lower symmetry strains the crystal by up to 0.6% and shifts atoms by up to 0.04 Å, which is averaged out in the structure that is given."]}, "run_times": {"this_property": ["The learned potential PET-OMat, first guess at the structure, which DFT may not use (15 atoms): 10 s on 4 vCPUs (Intel Xeon).", "The learned potential PET-OMat, screening and relaxations of candidate slabs, 4 runs: from 59 s (at most 96 atoms, 1 face) to 4.7 min (at most 96 atoms, 14 faces) on 16 vCPUs, summing to 9.5 min.", "r²SCAN relaxation in a fixed cell, 7 runs (spin-polarised, cell with vacuum): from 2.1 min (30 atoms, 25 k-points, 8 steps) to 18 min (60 atoms, 15 k-points, 16 steps) on 16 vCPUs (AMD EPYC), summing to 47 min.", "r²SCAN single point, 9 runs (spin-polarised): from 95 s (30 atoms, 49 k-points, cell with vacuum) to 9.0 min (60 atoms, 28 k-points, cell with vacuum) on 16 vCPUs (AMD EPYC), summing to 30 min.", "Together these used 23 vCPU-hours.", "These runs were for 5 cuts of its faces together."]}}